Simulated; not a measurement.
{"formula": "SrPt2Ge2", "space_group": "P4/nmm", "property": "surface energy and work function", "of": {"face": "(1 0 0)", "termination": "SrPt2Ge2, with SrPt2Ge2 at 2.21 Å beneath it as cut"}, "method": {"name": "r²SCAN on a slab", "program": "dft", "known_error": "In our r²SCAN tests, work functions were 0.2 eV too low on average and up to 0.7 (37 faces of 16 crystals), and five elements' mean surface energies within 21% of measurement; compounds' are untested."}, "notes": ["The surface stress is rough: in our test on one face of a metal, it went from 0.8 to 1.9 N/m with the mesh and the thickness.", "The cut breaks 13.5 Sr–Ge (3.32 to 3.39 Å), 13.5 Sr–Pt (3.37 Å), 9.0 Pt–Ge (2.53 to 2.54 Å) and 4.5 Pt–Pt (3.13 Å) bonds per nm², for the two new faces together.", "The slab is bare and stoichiometric. A learned potential (PET-OMat) chose its cut and starting positions, from which r²SCAN relaxed it, with its middle held. A reconstruction may have been missed, and no other thickness was tried.", "The values leave out spin–orbit coupling."], "values": {"surface_energy_J_per_m2": 0.9, "work_function_eV": 3.84, "tensile_surface_stress_averaged_over_directions_N_per_m": 1.8, "outer_atoms_move_out_from_slab_middle_A": {"Sr": -0.01, "Pt": {"least": -0.37, "greatest": -0.07}, "Ge": 0.1}}, "structure": {"origin_choice": 2, "cell": {"a": 4.426, "c": 10.052}, "sites": [["Sr", "2c", 0.25, 0.25, 0.2533], ["Pt", "2a", 0.75, 0.25, 0], ["Pt", "2c", 0.25, 0.25, 0.6226], ["Ge", "2b", 0.75, 0.25, 0.5], ["Ge", "2c", 0.25, 0.25, 0.8751]], "relaxed_in": "r²SCAN", "starting_structure": "a calculated one from the Materials Cloud three-dimensional crystals database, as copied in the data set Massive Atomic Diversity", "slab": {"atoms": 30, "thickness_A": 13.3, "surface_cell": {"a": 4.43, "b": 10.05, "gamma": 90.0}}}, "ground_state": {"method": "r²SCAN", "program": "dft", "energy_above_hull_meV_per_atom": 9, "magnetic_order": "none"}, "notes_on_the_results": {"notes": ["The remaining notes are on the crystal's structure and ground state.", "The crystal lies 9 meV per atom above another structure of this formula, one built by analogy with a form of CaPt₂Ge₂, in space group P2_1/c."]}, "run_times": {"this_property": ["The learned potential PET-OMat, first guess at the structure, which DFT may not use (10 atoms): 8 s on 4 vCPUs (Intel Xeon).", "The learned potential PET-OMat, screening and relaxations of candidate slabs, 3 runs (at most 112 atoms): from 51 s (1 face) to 4.2 min (13 faces) on 16 vCPUs (Intel Xeon), summing to 6.2 min.", "r²SCAN relaxation in a fixed cell, 5 runs (cell with vacuum): from 42 s (20 atoms, 81 k-points, 4 steps) to 1.9 min (30 atoms, 36 k-points, 5 steps) on 16 vCPUs (AMD EPYC), summing to 5.7 min.", "r²SCAN single point, 9 runs: from 15 s (10 atoms, 1,183 k-points) to 93 s (30 atoms, 65 k-points, cell with vacuum) on 16 vCPUs (AMD EPYC), summing to 6.0 min.", "Together these used 4.8 vCPU-hours.", "These runs were for 5 cuts of its faces together."]}}